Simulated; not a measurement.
{"formula": "Sc5S6", "space_group": "C2/m", "property": "optical response and colour of a metal", "method": {"name": "r²SCAN", "program": "dft", "known_error": "In our tests on 21 metals, its reflectance near 633 nm missed the measured one by 4 percentage points in the median, but by 19 to 28 in copper, TiN and AuAl₂, and in an earlier test by 38 in VN."}, "notes": ["The spectrum is that of independent particles, without local fields or spin–orbit coupling. The free electrons' damping isn't calculated, but taken as 0.1 eV. The transitions between bands are smeared by 0.1 eV, and their lifetimes, which would smooth peaks and dips, are left out.", "A reflectance is a flat surface's at normal incidence, and the colour is that of its mirror reflection in daylight. They and ε are means over polarisations. The film is free-standing and has that mean ε, and the sunlight is AM1.5G. The sphere is far smaller than the wavelength, and a value for a range is a mean over photon energy. The dip is the lowest clear local minimum from 390 to 750 nm, and its place is only rough.", "The lowest plasmon is taken as the first energy at which ε₁ rises through zero with an ε₂ under 2, or under 5 if that zero is sharp. The strongest peak of energy loss can lie far higher."], "values": {"unscreened_plasma_energy_of_free_electrons_eV": 4.22, "least_unscreened_plasma_energy_over_polarisations_eV": 3.76, "polarisation_of_plasmon_and_onset": "in the direction in which the crystal conducts best", "lowest_plasmon_eV": 1.97, "interband_onset_eV": null, "width_of_clear_window_above_plasmon_eV": 0.74, "reflectance_percent": {"450 nm": 15, "550 nm": 6, "633 nm": 19, "650 nm": 27}, "permittivity_at_633_nm": {"ε1": -0.03, "ε2": 1.4}, "dip_in_reflectance": {"wavelength_nm": 560, "reflectance_percent": 6}, "interband_ε2": {"0.5 eV": 4.7, "0.75 eV": 23, "1 eV": 8.0, "1.25 eV": 3.4, "1.5 eV": 2.0, "2 eV": 1.1, "3 eV": 2.0, "5 eV": 7.4}, "plasmonic_quality_−ε1/ε2_at_633_nm": 0.02, "colour_CIELAB": {"L*": 34, "a*": 26, "b*": -17, "C*": 31}, "sunlight_absorbed_by_an_opaque_piece_percent": 52, "daylight_through_a_10_nm_film_percent": 88, "width_of_hyperbolic_range_eV": 0.0, "absorption_of_a_small_sphere_in_water_um2_per_um3": {"400 to 700 nm": 12, "700 to 1350 nm": 30}, "mean_interband_ε2_from_800_to_2500_nm": 9.2}, "structure": {"cell": {"a": 6.364, "b": 11.001, "c": 6.349, "beta": 109.54}, "sites": [["Sc", "2a", 0, 0, 0], ["Sc", "4g", 0, 0.3371, 0], ["Sc", "4h", 0, 0.1655, 0.5], ["S", "4i", 0.2494, 0, 0.7471], ["S", "8j", 0.2488, 0.1674, 0.2485]], "relaxed_in": "r²SCAN", "starting_structure": "a calculated one from the Alexandria database"}, "ground_state": {"method": "r²SCAN", "program": "dft", "energy_above_hull_meV_per_atom": 0, "magnetic_order": "none"}, "notes_on_the_results": {"notes": ["The free electrons' plasma energy is 4.22 eV (4.8 at 39° from c, 4.0 along b and 3.8 at 20° from a). The plasmon is given for light polarised in the direction in which the crystal conducts best. With the transitions between bands, the lowest plasmon lies at 1.97 eV, where that polarisation's ε₁ rises through zero and ε₂, with the free electrons' part, is 1.2.", "Up to 8 eV, the mean ε₂ of the transitions between bands has local peaks of 23 at 0.7 eV and 7.5 at 5.6 eV. For light polarised in the direction in which the crystal conducts best, the ε₂ of the transitions between bands is already over 1 at 0.3 eV, the lowest energy that is looked at, so no onset is given. But it falls under 1 higher up. Counting only energies below 5 eV, it stays there longest from 1.48 eV, and that stretch ends at 2.72 eV. It stays under 1 from the plasmon up to 2.72 eV, which is a clear window of 0.74 eV.", "At 633 nm, by axis, ε is −0.23 + 1.6i along b, −0.17 + 1.2i at 48° from a and 0.30 + 1.4i at 28° from c. Depending on the polarisation, the reflectance runs from 14 to 22%, a contrast of 9 points by the unrounded values.", "Between 0.5 and 5 eV, a small sphere of it in water absorbs with its most prominent peak at 1.63 eV, where its cross-section for each volume is 88 μm² per μm³ and ε is −3.4 + 1.5i for the polarisation that absorbs most. The sphere's plasmon needs ε₁ near −3.5 and a small ε₂.", "From 1.93 eV to 1.98 eV, ε₁ is negative for one polarisation and positive for another. But to count as hyperbolic it has to be larger in size than ε₂ in both, and no such range is 0.05 eV wide. Within that stretch it comes nearest at 1.95 eV, where ε is −0.30 + 1.6i along b and 0.23 + 1.4i at 28° from c."]}, "run_times": {"this_property": ["r²SCAN single point with independent-particle optics (11 atoms, 288 k-points, 86 empty bands): 11 min on 16 vCPUs (AMD EPYC)."]}}